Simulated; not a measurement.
{"series": "Ions by the loss of NH2 from SnMeₙ(NH2)2, in the gas", "what_changes": "the number of Me ligands, n", "about": "These values are gathered from the members' own records, and the series may have further members that aren't given here. A pair of members is compared in the methods that have both. The methods disagree on it if two put it in opposite orders, each by more than any stated margin, and it's otherwise too close to tell if one is within that margin. Signs are counted likewise. A percentage is null where the mean size is within the margin. Agreement between methods doesn't show that they're right.", "quantities": [{"quantity": "the threshold at 0 K of dissociative attachment, with the electron on what is lost, in eV", "methods_and_checks": ["A threshold is the least energy that an electron has to bring for the parts at rest, with no barrier or resonance calculated, and a negative one means that the step gives out energy. Single points in PySCF, in a triple-zeta basis with diffuse functions (quadruple zeta for CCSD(T)), on ωB97X-D3(BJ) structures, with a shared spin–orbit shift and, unless the value is vertical, zero-point energy. A member may never have been made. Each ion has the lowest form that any start reached. Other isomers weren't searched for, and may lie lower. Thresholds of attachment aren't checked against measurements."], "members": [{"member": "e⁻ + Sn(NH2)2 → Sn(NH2) + NH2⁻", "ωB97M-V": 2.55, "PBE0-D3(BJ)": 2.58, "r²SCAN-D4": 2.55, "B2GP-PLYP-D3(BJ)": 2.56, "CCSD(T)": 2.51}, {"member": "e⁻ + SnMe(NH2)2 → SnMe(NH2) + NH2⁻", "ωB97M-V": 0.93, "PBE0-D3(BJ)": 1.08, "r²SCAN-D4": 1.1, "B2GP-PLYP-D3(BJ)": 0.9, "CCSD(T)": 0.86}, {"member": "e⁻ + SnMe2(NH2)2 → SnMe2(NH2) + NH2⁻", "ωB97M-V": 2.55, "PBE0-D3(BJ)": 2.54, "r²SCAN-D4": 2.41, "B2GP-PLYP-D3(BJ)": 2.53, "CCSD(T)": 2.56}], "agreement": {"margin": 0.05, "all methods": {"on_each_member's_sign": {"agree": 3, "disagree": 0}, "on_each_pair's_order": {"agree": 2, "disagree": 0, "too_close_to_tell": 1}}, "PBE0-D3(BJ) against ωB97M-V": {"on_each_member's_sign": {"agree": 3, "disagree": 0}, "on_each_pair's_order": {"agree": 2, "disagree": 0, "too_close_to_tell": 1}, "mean_difference": 0.0567, "mean_absolute_difference_as_percent_of_the_mean_size": 3.2, "mean_absolute_difference_in_changes_between_members_as_percent_of_their_mean_size": 9.9}, "r²SCAN-D4 against ωB97M-V": {"on_each_member's_sign": {"agree": 3, "disagree": 0}, "on_each_pair's_order": {"agree": 2, "disagree": 0, "too_close_to_tell": 1}, "mean_difference": 0.01, "mean_absolute_difference_as_percent_of_the_mean_size": 5.1, "mean_absolute_difference_in_changes_between_members_as_percent_of_their_mean_size": 19.1}, "B2GP-PLYP-D3(BJ) against ωB97M-V": {"on_each_member's_sign": {"agree": 3, "disagree": 0}, "on_each_pair's_order": {"agree": 2, "disagree": 0, "too_close_to_tell": 1}, "mean_difference": -0.0133, "mean_absolute_difference_as_percent_of_the_mean_size": 1.0, "mean_absolute_difference_in_changes_between_members_as_percent_of_their_mean_size": 2.5}, "CCSD(T) against ωB97M-V": {"on_each_member's_sign": {"agree": 3, "disagree": 0}, "on_each_pair's_order": {"agree": 2, "disagree": 0, "too_close_to_tell": 1}, "mean_difference": -0.0333, "mean_absolute_difference_as_percent_of_the_mean_size": 2.0, "mean_absolute_difference_in_changes_between_members_as_percent_of_their_mean_size": 4.9}}}, {"quantity": "the threshold at 0 K of dissociative ionisation, in eV", "methods_and_checks": ["A threshold is the least energy that an electron has to bring for the parts at rest, with no barrier or resonance calculated, and a negative one means that the step gives out energy. Single points in PySCF, in a triple-zeta basis with diffuse functions (quadruple zeta for CCSD(T)), on ωB97X-D3(BJ) structures, with a shared spin–orbit shift and, unless the value is vertical, zero-point energy. A member may never have been made. Each ion has the lowest form that any start reached. Other isomers weren't searched for, and may lie lower. The check that follows covers only the members that are marked as within it. On 16 measured thresholds of dissociative ionisation (of halomethanes, three hydrides and three carbonyls), ωB97M-V is off by a mean of 0.25 eV (2.1%), which passes the limit of 3% that was set beforehand, as do its trends."], "members": [{"member": "e⁻ + Sn(NH2)2 → Sn(NH2)⁺ + NH2 + 2 e⁻", "ωB97M-V": 9.8, "PBE0-D3(BJ)": 9.75, "r²SCAN-D4": 9.78, "B2GP-PLYP-D3(BJ)": 9.77, "CCSD(T)": 9.84}, {"member": "e⁻ + SnMe(NH2)2 → SnMe(NH2)⁺ + NH2 + 2 e⁻", "ωB97M-V": 9.61, "PBE0-D3(BJ)": 9.53, "r²SCAN-D4": 9.52, "B2GP-PLYP-D3(BJ)": 9.54, "CCSD(T)": 9.66}, {"member": "e⁻ + SnMe2(NH2)2 → SnMe2(NH2)⁺ + NH2 + 2 e⁻", "ωB97M-V": 9.41, "PBE0-D3(BJ)": 9.27, "r²SCAN-D4": 9.23, "B2GP-PLYP-D3(BJ)": 9.33, "CCSD(T)": 9.48}], "agreement": {"margin": 0.05, "all methods": {"on_each_member's_sign": {"agree": 3, "disagree": 0}, "on_each_pair's_order": {"agree": 3, "disagree": 0}}, "PBE0-D3(BJ) against ωB97M-V": {"on_each_member's_sign": {"agree": 3, "disagree": 0}, "on_each_pair's_order": {"agree": 3, "disagree": 0}, "mean_difference": -0.09, "mean_absolute_difference_as_percent_of_the_mean_size": 0.9, "mean_absolute_difference_in_changes_between_members_as_percent_of_their_mean_size": 23.1}, "r²SCAN-D4 against ωB97M-V": {"on_each_member's_sign": {"agree": 3, "disagree": 0}, "on_each_pair's_order": {"agree": 3, "disagree": 0}, "mean_difference": -0.0967, "mean_absolute_difference_as_percent_of_the_mean_size": 1.0, "mean_absolute_difference_in_changes_between_members_as_percent_of_their_mean_size": 41.0}, "B2GP-PLYP-D3(BJ) against ωB97M-V": {"on_each_member's_sign": {"agree": 3, "disagree": 0}, "on_each_pair's_order": {"agree": 3, "disagree": 0}, "mean_difference": -0.06, "mean_absolute_difference_as_percent_of_the_mean_size": 0.6, "mean_absolute_difference_in_changes_between_members_as_percent_of_their_mean_size": 12.8}, "CCSD(T) against ωB97M-V": {"on_each_member's_sign": {"agree": 3, "disagree": 0}, "on_each_pair's_order": {"agree": 3, "disagree": 0}, "mean_difference": 0.0533, "mean_absolute_difference_as_percent_of_the_mean_size": 0.6, "mean_absolute_difference_in_changes_between_members_as_percent_of_their_mean_size": 7.7}}}, {"quantity": "the threshold at 0 K of dissociative attachment, with the electron on what remains, in eV", "methods_and_checks": ["A threshold is the least energy that an electron has to bring for the parts at rest, with no barrier or resonance calculated, and a negative one means that the step gives out energy. Single points in PySCF, in a triple-zeta basis with diffuse functions (quadruple zeta for CCSD(T)), on ωB97X-D3(BJ) structures, with a shared spin–orbit shift and, unless the value is vertical, zero-point energy. A member may never have been made. Each ion has the lowest form that any start reached. Other isomers weren't searched for, and may lie lower. Thresholds of attachment aren't checked against measurements."], "members": [{"member": "e⁻ + Sn(NH2)2 → Sn(NH2)⁻ + NH2", "ωB97M-V": 2.7, "PBE0-D3(BJ)": 2.5, "r²SCAN-D4": 2.39, "B2GP-PLYP-D3(BJ)": 2.7, "CCSD(T)": 2.63}, {"member": "e⁻ + SnMe(NH2)2 → SnMe(NH2)⁻ + NH2", "ωB97M-V": 1.28, "PBE0-D3(BJ)": 1.24, "r²SCAN-D4": 1.18, "B2GP-PLYP-D3(BJ)": 1.24, "CCSD(T)": 1.22}, {"member": "e⁻ + SnMe2(NH2)2 → SnMe2(NH2)⁻ + NH2", "ωB97M-V": 1.59, "PBE0-D3(BJ)": 1.56, "r²SCAN-D4": 1.41, "B2GP-PLYP-D3(BJ)": 1.55, "CCSD(T)": 1.57}], "agreement": {"margin": 0.05, "all methods": {"on_each_member's_sign": {"agree": 3, "disagree": 0}, "on_each_pair's_order": {"agree": 3, "disagree": 0}}, "PBE0-D3(BJ) against ωB97M-V": {"on_each_member's_sign": {"agree": 3, "disagree": 0}, "on_each_pair's_order": {"agree": 3, "disagree": 0}, "mean_difference": -0.09, "mean_absolute_difference_as_percent_of_the_mean_size": 4.8, "mean_absolute_difference_in_changes_between_members_as_percent_of_their_mean_size": 12.0}, "r²SCAN-D4 against ωB97M-V": {"on_each_member's_sign": {"agree": 3, "disagree": 0}, "on_each_pair's_order": {"agree": 3, "disagree": 0}, "mean_difference": -0.197, "mean_absolute_difference_as_percent_of_the_mean_size": 10.6, "mean_absolute_difference_in_changes_between_members_as_percent_of_their_mean_size": 14.8}, "B2GP-PLYP-D3(BJ) against ωB97M-V": {"on_each_member's_sign": {"agree": 3, "disagree": 0}, "on_each_pair's_order": {"agree": 3, "disagree": 0}, "mean_difference": -0.0267, "mean_absolute_difference_as_percent_of_the_mean_size": 1.4, "mean_absolute_difference_in_changes_between_members_as_percent_of_their_mean_size": 2.8}, "CCSD(T) against ωB97M-V": {"on_each_member's_sign": {"agree": 3, "disagree": 0}, "on_each_pair's_order": {"agree": 3, "disagree": 0}, "mean_difference": -0.05, "mean_absolute_difference_as_percent_of_the_mean_size": 2.7, "mean_absolute_difference_in_changes_between_members_as_percent_of_their_mean_size": 3.5}}}]}